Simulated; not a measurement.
{"property": "adsorption energy", "adsorbate": "PH3", "adsorbate_name": "phosphine", "adsorbate_formula": "H3P", "surface": "bare amorphous HfO₂", "series": ["Adsorption of the hydrides of Si, P, S and Cl on bare amorphous HfO₂, changing the element", "Adsorption of PH3 on bare HfO₂, changing its form and face", "Adsorption of PH3 on amorphous HfO₂, changing how the surface is ended"], "definition": "The energy of the slab with one adsorbate, less those of the relaxed clean slab and the free adsorbate, so that a negative one means binding. It has no zero-point, thermal or spin–orbit term.", "method": "Plane-wave PAW DFT, with a dipole correction and Gaussian smearing of 0.01 eV, extrapolated to none. r²SCAN+rVV10 relaxed the slabs at a cutoff of 570 eV with the Γ point. rev-vdW-DF2, RPBE-D3, HSE06-D3 and ωB97M-V are self-consistent single points on those structures, at 510 eV (570 for ωB97M-V). D3 is the dftd3 library's, with zero damping for RPBE and Becke–Johnson damping for HSE06. The free adsorbate is in a box, at Γ. The DFT code's cutoffs are the middle of a smooth edge, and its single points have its search for lower electronic states. The slab's runs have no spin, and that with the adsorbate was tested for a magnetic state.", "slab": "The slab was cut from a glass that the learned potential PET-MAD-S 1.6 quenched from the melt, and that r²SCAN+rVV10 relaxed to zero stress. Its lower part is held, and carries three split water molecules. That potential placed the water, and annealed the slab, and r²SCAN+rVV10 then chose among several forms. Its cell has 59 O, 28 Hf and 6 H, and one adsorbate on one side, which is 0.84 per nm².", "search": "The learned potential PET-MAD with D3 proposed poses from 80 starts and 48 further moves. DFT took a few steps in 10 trials, and went on to relax 4. The search was for the whole molecule, and didn't look for its reactions, whose products may lie much lower. Starts were put in contact, so a barrier may lie between the gas and a structure here.", "known_errors": "Against 25 measured energies of small molecules on bare MgO, TiO₂ and ZnO, r²SCAN+rVV10 passed our check. It missed them by 0.12 eV on average (20% of their mean), always binding too strongly, and changes between like cases by 0.08 eV (23%). The other methods' errors in the energies were 9% in rev-vdW-DF2, 17% in RPBE-D3, 24% in HSE06-D3 and 19% in ωB97M-V. None of those adsorbates had P, so this case counts as unchecked. In 76 adsorptions of molecules on silicon and, less often, its oxide and nitride, mostly weak ones, the mean differences from our values corrected to CCSD(T) were 8% (0.05 eV) for r²SCAN+rVV10, 10% for rev-vdW-DF2, 12% for ωB97M-V, 15% for RPBE-D3 and 17% for HSE06-D3. In 70 random cases, two searches that were at least as thorough as this one differed by over 0.05 eV in five (by up to 1.2 eV, or about 50%), and in a sixth only one of them found a minimum with the molecule whole. So a lower structure is missed in a few per cent or more. In 25 cases, 1.3 to 2 times the area moved the energy by 0.02 eV on average (1%), and 0.19 at most. In 27 cases on nine crystalline faces, a slab half as thick again moved it by 0.01 eV on average (1%) and 0.08 at most, but on rutile TiO₂(110) the thickness moved it by up to 0.3 eV (12%). ", "notes": ["This is one patch of 1.2 nm² of one glass, whose sites differ from each other and from other patches'."], "adsorption_energy_eV": {"r²SCAN+rVV10": -1.11, "rev-vdW-DF2": -0.98, "RPBE-D3": -0.93, "HSE06-D3": -1.2, "ωB97M-V": -1.11}, "agreement": "The 5 functionals agree on the sign. They span 0.27 eV, or 24% of r²SCAN+rVV10's value.", "log10_of_the_desorption_rate_per_s": {"about": "Only an estimate, which takes the binding energy for the barrier. Its prefactor of 1e15 per second is assumed, and could be off by two or three powers of ten. Each 0.1 eV of error in the energy is about another, and r²SCAN+rVV10 mostly binds too strongly, so the true rate is probably higher, and may lie outside the range. A reaction may come first.", "150 °C": {"r²SCAN+rVV10": 2, "range_over_the_functionals": [1, 4]}, "300 °C": {"r²SCAN+rVV10": 5, "range_over_the_functionals": [4, 7]}}, "in_r²SCAN+rVV10": {"geometry": {"about": "A bond here is a distance within 0.4 Å of the sum of two covalent radii, or 0.3 Å with H.", "binding": "Its P is bonded to 1 Hf of the surface.", "bonds_to_the_surface": {"adsorbate P (which had bonds to 3 H) to surface Hf (which had bonds to 5 O)": {"ang": [2.82], "bond_index_ICOBI": [0.44]}}, "height_of_its_lowest_P_over_the_outermost_O_ang": 0.54, "its_most_changed_bonds_free_and_adsorbed_ang": {"P–H": [[1.419, 1.404], [1.419, 1.406], [1.419, 1.411]]}, "angles_free_and_adsorbed_deg": {"at its bonded P": [[92.8, 92.8, 92.8], [98.8, 99.8, 100.5]]}, "largest_move_in_the_slab_but_for_H_ang": {"O": 0.13}, "shortest_distance_to_its_periodic_images_ang": 8.95}, "parts_of_the_energy_eV": {"straining_the_slab": 0.16, "straining_the_adsorbate": 0.09, "joining_the_two_in_those_shapes": -1.36}, "rVV10's_term_within_the_whole_eV": -0.21, "bader_charges_e": {"net_on_the_adsorbate's_atoms": 0.11, "at_its_closest_bonds_before_and_after": {"adsorbate P (which had bonds to 3 H)": [1.52, 1.58], "surface Hf (which had bonds to 5 O)": [2.67, 2.65]}}, "dipole_of_the_free_adsorbate_debye": 0.64, "shift_of_the_vacuum_level_on_adsorption_eV": -0.58, "vibrations": {"about": "Harmonic and unscaled. The slab is fixed but for atoms bonded to the adsorbate (unless 6.5 or more times as heavy as their partner), so some modes are partly the slab's. The zero-point change is with all of it fixed. The adsorbed list has only modes with over 12% of their kinetic energy on the adsorbate. Modes against the surface are rough, and those under 100 cm⁻¹ aren't listed.", "free_per_cm": [2404, 2403, 2392, 1132, 1132, 1000], "adsorbed_per_cm": [2497, 2476, 2443, 1102, 1087, 973, 409, 341, 207, 186, 140], "change_of_zero_point_energy_on_adsorption_eV": 0.09}, "other_relaxed_structures": [{"binding": "Its P is bonded to 1 Hf of the surface.", "closest_bonds": ["adsorbate P (which had bonds to 3 H) to surface Hf (which had bonds to 5 O), 2.77 Å"], "energy_from_the_same_zero_eV": -1.08}], "structure": {"about": "In Å, from the slab's nearest atom, with z along the outward normal.", "cell_ang": [[11.045, 0.0, 0.0], [-0.301, 10.819, 0.0], [0.0, 0.0, 28.0]], "adsorbate": ["P 1.41 0.77 2.31", "H 2.63 1.43 2.08", "H 0.83 1.66 3.23", "H 1.88 -0.23 3.18"], "nearest_atoms_of_the_slab": ["Hf 0.00 0.00 0.00", "O 1.09 3.76 1.32", "O 4.18 -1.08 0.99", "O -1.05 1.71 0.53", "O 1.35 -1.57 0.09", "O 4.29 4.11 1.33", "O 1.04 1.31 -1.10", "Hf 2.58 5.06 0.96", "Hf 3.05 -2.67 0.41", "Hf 0.29 3.35 -0.46"]}}, "orbital_levels_from_the_vacuum_eV": {"about": "A thin slab's edges differ from a thick crystal's, and may be those of either face. An empty level within 1.2 eV of the vacuum is left out.", "r²SCAN+rVV10": {"clean_slab_over_the_whole_zone": {"highest_filled": -7.07, "lowest_empty": -2.8}, "free_adsorbate": {"highest_filled": -6.95}, "with_the_adsorbate_on_the_mesh": {"highest_filled": -6.5, "lowest_empty": -2.2, "shares_of_those_on_the_adsorbate": [0.0, 0.18]}}, "HSE06": {"clean_slab_over_the_whole_zone": {"highest_filled": -7.76, "lowest_empty": -2.43}, "free_adsorbate": {"highest_filled": -7.51}, "with_the_adsorbate_on_the_mesh": {"highest_filled": -7.19, "lowest_empty": -1.81, "shares_of_those_on_the_adsorbate": [0.0, 0.19]}}}, "runs_below": "They are those on the slab with its adsorbate, and any that ran out of memory. The references' had like inputs, and are left out with their warnings. The first steps were stopped after six on purpose, which the DFT code can call a failure.", "run_times": ["search for poses with the learned potential PET-MAD-S 1.6.0 and D3 (97 atoms): 832 s on 16 vCPUs (Intel Xeon).", "r²SCAN+rVV10 first steps from several poses in the DFT code, 3 runs (97 atoms): 287 to 750 s each on 8 vCPUs (Intel Xeon).", "r²SCAN+rVV10 relaxation, 4 runs (97 atoms): 37 to 199 s each on 8 vCPUs (AMD EPYC, Intel Xeon).", "r²SCAN+rVV10 forces at displaced structures, for vibrations, in the DFT code (97 atoms): 1,573 s on 8 vCPUs (Intel Xeon).", "r²SCAN+rVV10 single point, 2 runs (97 atoms): 363 to 654 s each on 8 vCPUs (Intel Xeon).", "rev-vdW-DF2 and RPBE single points (97 atoms): 51 s on 8 vCPUs (AMD EPYC).", "HSE06 single point (97 atoms): 498 s on 8 vCPUs (AMD EPYC).", "ωB97M-V single point (97 atoms): 2,893 s on 8 vCPUs (Intel Xeon)."]}